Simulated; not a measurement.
{"formula": "Cu2Ga", "space_group": "P-62m", "property": "orbital make-up of the electronic states", "method": {"name": "r²SCAN, with Löwdin's projections of the states", "program": "our DFT code", "known_error": "In our tests on 61 crystals, our DFT code and VASP agreed within 0.05 eV on a centre and 1 point on a share nine times in ten, but another choice of orbitals often changes a share by 10 to 60% of itself, and typically moves a centre by 0.1 eV, or by 0.3 for an early metal's d and 0.7 for a metal's p."}, "notes": ["Our DFT code projects the states on free atoms' orbitals, made orthogonal by Löwdin's method, and our own script averages over energy, so counts and shares are approximate.", "A shell's centre is the mean energy of the middle 80% of its filled states, over all its element's atoms, and its marks are the means around their 10% and 90% points. Its count includes its share of the bonds, so a formally empty shell has one too.", "Energies are from the Fermi level, and states are counted down to −12 eV, or −17 for Ga 4s and Ga 4p. A shell may have gaps between its marks, so its centre is a mean and needn't be a level. Weight in a distant band can pull a mark far out, and the centre too.", "Densities of states are of both spins, and are converged to about 5%, except beside narrow peaks and in dips. Those at the Fermi level are averaged over about 0.1 eV, so beside a steep edge they take in its tail.", "The rest of the states lies in shells that aren't named, such as most elements' outer s, or in no orbital, as between the atoms. Most metals' empty p shells aren't projected on, so their neighbours' counts and shares take in part of that weight."], "values": {"filled_shells": {"Cu 3d": {"electrons_per_atom": 9.7, "centre_eV": -3.63, "lower_mark_eV": -4.9, "upper_mark_eV": -2.6}, "Ga 4s": {"electrons_per_atom": 1.2, "centre_eV": -7.44, "lower_mark_eV": -10.6, "upper_mark_eV": -1.7}, "Ga 4p": {"electrons_per_atom": 2.8, "centre_eV": -4.38, "lower_mark_eV": -8.4, "upper_mark_eV": -0.9}}, "states_at_the_fermi_level_per_eV_per_atom": 0.26, "mean_states_per_eV_per_atom_in_ranges_from_the_fermi_level": {"−1.5 to 0 eV": 0.26, "−0.3 to 0 eV": 0.22, "0 to 0.3 eV": 0.27, "0 to 1.5 eV": 0.23}, "shares_at_the_fermi_level_percent": {"Ga 4p": 48, "Cu 3d": 26, "Ga 4s": 8, "the rest": 19}, "states_at_the_fermi_level_per_eV_per_atom_of_its_element": {"Cu 3d": 0.098, "Ga 4s": 0.063, "Ga 4p": 0.36}}, "structure": {"cell": {"a": 7.045, "c": 2.63}, "sites": [["Cu", "3f", 0.3621, 0, 0], ["Cu", "3g", 0.6947, 0, 0.5], ["Ga", "1a", 0, 0, 0], ["Ga", "2d", "1/3", "2/3", 0.5]], "relaxed_in": "r²SCAN", "starting_structure": "a calculated one from the Alexandria database"}, "ground_state": {"method": "r²SCAN", "program": "our DFT code", "energy_above_hull_meV_per_atom": 34, "magnetic_order": "none"}, "notes_on_the_results": {"notes": ["Within 1.5 eV of the Fermi level the density of states, per eV and atom and averaged over about 0.1 eV, is highest (0.39) at the lower end of that range. Within 1.5 eV of the Fermi level it is lowest (0.14) at +1.35 eV."]}, "run_times": {"this_property": ["Our DFT code, r²SCAN single point with density of states (9 atoms, 468 k-points, 3,025-point k-mesh for the density of states): 94 s on 4 vCPUs (AMD EPYC)."]}}